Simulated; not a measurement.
{"formula": "Mn(C3H6O)2(SCN)2", "space_group": "P-1", "property": "magnetic ordering temperature, exchange couplings and magnons", "method": {"name": "r²SCAN+rVV10 fit to collinear orders' energies, with a classical Monte Carlo", "program": "The DFT code and UppASD 6.0.2", "known_error": "On insulators in our tests, it came within a quarter of the measured ordering temperature for 8 of 17, and was mostly too high."}, "notes": ["The couplings are from the energies of collinear orders, with the relaxed crystal held. 14 runs were made, in cells of up to 54 atoms. The k-meshes have 16 to 20 points.", "They are fitted to E = −Σ J e·e over pairs of unit vectors, so a positive J favours parallel spins. There are 7 couplings, out to 9.4 Å, which take in those of longer bonds. They have as many terms as there are energies, so nothing tests the fit.", "The magnons are from linear spin-wave theory without anisotropy.", "The Curie–Weiss temperature is much rougher than an ordering temperature, and can have the wrong sign where couplings compete.", "A coupling's neighbours are the number of such pairs that an atom of its first site has, on average.", "With the same couplings, quantum spins S would have mean-field and Curie–Weiss temperatures (S + 1)/S times as large as these classical ones.", "For Cr, Mn, Fe and Ni, r²SCAN's couplings are about 1.2 to 2.2 times too strong (judging by Alaei et al., arXiv:2504.15764). Classical spins order too low, which partly hides that in the temperature.", "The remaining notes are on the crystal's structure and ground state.", "Without a U, the gap in r²SCAN+rVV10 of a compound with moments on an open d shell can be several times too narrow.", "r²SCAN+rVV10 can choose the wrong magnetic order, or give one to a crystal that really has none."], "caution": "Some of these results are doubtful; see the notes after them.", "structure": {"cell": {"a": 5.701, "b": 7.503, "c": 7.723, "alpha": 107.84, "beta": 99.12, "gamma": 97.59}, "sites": [["N", "2i", 0.2403, 0.9005, 0.8344], ["H", "2i", 0.0312, 0.5597, 0.7482], ["H", "2i", 0.1521, 0.6224, 0.4452], ["H", "2i", 0.1506, 0.3553, 0.6426], ["H", "2i", 0.3997, 0.5383, 0.1669], ["H", "2i", 0.4045, 0.7196, 0.0586], ["H", "2i", 0.4777, 0.7798, 0.3048], ["Mn", "1a", 0, 0, 0], ["C", "2i", -0.012, 0.4047, 0.6787], ["C", "2i", 0.1051, 0.6831, 0.1906], ["C", "2i", 0.3616, 0.6794, 0.1754], ["C", "2i", 0.4131, 0.8619, 0.778], ["O", "2i", 0.0291, 0.2474, 0.901], ["S", "2i", 0.3487, 0.1939, 0.3001]], "relaxed_in": "r²SCAN+rVV10", "starting_structure": "a measured one from the Crystallography Open Database"}, "values": {"neel_temperature_K": null, "mean_field_temperature_K": 105, "curie_weiss_temperature_K": -105, "model_keeps_the_order": true, "magnon_bandwidth_meV": 11, "fastest_magnon_speed_km_per_s": 9.4, "slowest_magnon_speed_km_per_s": 0.35, "mean_spins_with_what_they_induce_μB": {"Mn": 5.0}, "chief_couplings": [{"pair": "Mn–Mn", "distance_Å": 5.7, "neighbours": 2, "spins": "opposed", "J_meV": -13.5}, {"pair": "Mn–Mn", "distance_Å": 7.5, "neighbours": 2, "spins": "parallel", "J_meV": 0.0}, {"pair": "Mn–Mn", "distance_Å": 7.72, "neighbours": 2, "spins": "parallel", "J_meV": -0.01}, {"pair": "Mn–Mn", "distance_Å": 8.8, "neighbours": 2, "spins": "opposed", "J_meV": -0.01}, {"pair": "Mn–Mn", "distance_Å": 8.84, "neighbours": 2, "spins": "opposed", "J_meV": -0.06}, {"pair": "Mn–Mn", "distance_Å": 8.97, "neighbours": 2, "spins": "parallel", "J_meV": -0.01}, {"pair": "Mn–Mn", "distance_Å": 9.36, "neighbours": 2, "spins": "opposed", "J_meV": -0.01}]}, "ground_state": {"method": "r²SCAN+rVV10", "program": "dft", "energy_above_hull_meV_per_atom": 195, "magnetic_order": "antiferromagnetic"}, "notes_on_the_results": {"notes": ["All of one atom's couplings add up to: Mn +27.1 meV. In such a sum each counts as positive where it favours this order. In the model, parallel spins lie 27 meV per spin above this order, with the structure held.", "In the model this order is stable against every small turn, so no spiral, canting or other order lies lower.", "In a classical Monte Carlo (UppASD) it orders at 10 K, against 105 K in mean field. Its couplings of over a twentieth of the strongest join the spins only into chains. The Monte Carlo's figure then rests on what little holds the order together, and on the shape of the sample that was simulated, so it isn't given as a value. Whether and where the real crystal orders would also depend on quantum fluctuations and on the anisotropy, which is left out.", "The remaining notes are on the crystal's structure and ground state.", "Its volume ends 8% smaller than in the measured structure from which it began. The calculation leaves out thermal and zero-point expansion."]}, "run_times": {"this_property": ["r²SCAN+rVV10 single point, 14 runs (54 atoms, spin-polarised): from 10 s to 15 s (both of those: 18 k-points) on 16 vCPUs (AMD EPYC), summing to 2.9 min.", "UppASD, classical Heisenberg Monte Carlo temperature scan with the model's ground state and spin waves (2 spins and 14 couplings per cell, supercells of some thousands of spins): 25 s on 16 vCPUs (AMD EPYC).", "Together these used 53 vCPU-minutes."]}}